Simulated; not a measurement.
{"step": "CH2NH2* → CHNH2* + H*", "face": "NiAl(100)", "about": "Part of a network of reactions for the thermal atomic layer deposition of NiAl on itself. The slab was cut from the crystal at rev-vdW-DF2's lattice (a = 2.881 Å), and is 8.6 Å thick, with its lowest 57% of atoms held and Al outermost. In rev-vdW-DF2 its surface energy is 26% above that of the lowest face that was tried, (110), at chemical potentials midway between those of the film's equilibria with its two neighbouring solids. In rev-vdW-DF2's tests of this slab with Cl, CO and an adatom, a finer k-mesh than the energies' moved an energy of adsorption by up to 0.02 eV (1.4%), a wider cell (where the site was the same) by 0.007 eV (0.4%), and more held layers by 0.03 eV (1.9%), where the percentages are of those energies' mean size.", "method": "Plane-wave PAW DFT in our DFT code. rev-vdW-DF2 made the structures and vibrations, from starts that learned potentials proposed, and r²SCAN+rVV10, optB88-vdW and RPBE are single points on those structures. optB88-vdW is close kin to rev-vdW-DF2, so their agreement shows little, and RPBE has no dispersion, so it binds large fragments too weakly. A star marks what is adsorbed. Each fragment is alone in its cell on a clean face, where a film that grows is crowded and rough. Energies are electronic, with no zero-point energy unless they say so. The slab is Al48Ni36, with its lowest 48 atoms held, in a cell of 1.00 nm² by 25 Å, with a dipole correction. Its k-mesh is 2×2 shifted for structures and 3×3 shifted for energies, which are extrapolated from a Gaussian smearing of 0.2 eV. Each energy had a search for lower electronic states. rev-vdW-DF2's also tested for a magnet, and the other methods have spin only where it found one. Wavenumbers are with the slab held still, so by the reduced mass the stretch of a bond to one of its atoms is too low, by up to about half where that atom is much the lighter. Reactants and products are each at their lowest found, and apart, from runs that aren't among those timed here. Atoms count as bonded within 1.22 times the sum of their covalent radii plus 0.1 Å, and hollows of different stacking aren't told apart.", "search": "The learned potential PET-MAD began 18 scans and 40 guesses with the bonds half made, and refined the lowest, which it also tried at 24 other places. Another learned potential climbed from 32 copies of the lowest tops. DFT tried 3 of the lowest paths, and a lower one may exist. Moves between sites and conformers are taken to be faster than the step. One calculator jumped between all these structures, which is the likely cause of any warning on its trajectory's energy.", "known_errors": ["Against 15 barriers of small molecules on Ru, Rh, Ir and NiAl, derived from measurements (three are those of functionals that match molecular beams, one of them RPBE), the mean absolute error was 0.41 eV (46% of the mean size) in rev-vdW-DF2, 0.50 (55%) in r²SCAN+rVV10, 0.35 (39%) in optB88-vdW and 0.16 (18%) in RPBE. On average rev-vdW-DF2 put the 7 from the gas 0.56 eV (77%) too low, the 5 splittings on the surface 0.29 eV (31%) too low and the 3 recombinations 0.28 eV (22%) too high. In rev-vdW-DF2, 29 differences between them of over 0.2 eV (0.87 on average) were 58% off, and 86% had the right sign. So rev-vdW-DF2 missed our pass mark (0.2 eV and 25%, with differences under 50% off and 85% right in sign). RPBE met it. Trends between faces are barely tested. No measured case had a halogen, a precursor or a large ligand, or was on Mo or a silicide.", "A random 162 steps were searched again on PET-MAD alone, about three times as hard and from another seed. In rev-vdW-DF2 its top was over 0.1 eV lower (about 14% of a typical barrier) in 24, and that much higher in 11. Only 10 of the lower ones were converged saddles that lead to the products, and those were at most 0.5 eV lower.", "As a test of the program alone, VASP made r²SCAN+rVV10 single points on the same structures for 1099 steps of smaller fragments without spin. Its barriers differed from our DFT code's by a mean 0.004 eV (0.6% of their mean size), and by at most 0.03."], "outcome": "The top is a saddle that was converged on DFT's forces, with a negative curvature along its mode. DFT relaxations from its two sides gave the structures before and after it. Those could stop at 0.05 eV/Å, so either may be a shelf and no true minimum.", "top_above_the_reactants_eV": {"rev-vdW-DF2": 1.53, "r²SCAN+rVV10": 1.66, "optB88-vdW": 1.53, "RPBE": 1.49, "range": "0.17 eV, 11% of their mean size (0.13 eV without RPBE)"}, "reaction_energy_eV": {"rev-vdW-DF2": 0.23, "r²SCAN+rVV10": 0.27, "optB88-vdW": 0.16, "RPBE": 0.32, "range": "0.16 eV, 65% of their mean size (0.11 eV without RPBE)", "signs": "agree"}, "rates": {"about": "By transition-state theory, at kT/h over the highest in free energy of the top and the two sides, with no tunnelling, diffusion or count of equivalent paths. Where two fragments meet, a constant is per site, and is to be multiplied by both coverages. The adsorbate's atoms vibrate harmonically on a rigid slab, with imaginary modes and those under 50 cm⁻¹ raised to that, which understates the entropy of what is loosely bound.", "°C": [200, 300, 400], "forward": {"rev-vdW-DF2_zero_point_change_to_the_top_eV": -0.18, "rev-vdW-DF2_prefactor_over_the_top_at_300_°C_per_s": "2.5e+13", "log10_rate_constant_per_s": {"rev-vdW-DF2": [-1.1, 1.5, 3.4], "r²SCAN+rVV10": [-2.5, 0.4, 2.4], "optB88-vdW": [-1.1, 1.6, 3.4], "RPBE": [-0.6, 1.9, 3.7], "range": [1.9, 1.5, 1.3], "range_without_RPBE": [1.4, 1.2, 1.0]}}, "backward": {"rev-vdW-DF2_zero_point_change_to_the_top_eV": -0.03, "rev-vdW-DF2_prefactor_over_the_top_at_300_°C_per_s": "5.3e+13", "log10_rate_constant_per_s": {"rev-vdW-DF2": [0.1, 2.5, 4.3], "r²SCAN+rVV10": [-0.9, 1.7, 3.6], "optB88-vdW": [-0.6, 1.9, 3.8], "RPBE": [1.6, 3.7, 5.3], "range": [2.5, 2.0, 1.7], "range_without_RPBE": [1.0, 0.8, 0.7]}}}, "in_rev-vdW-DF2": {"apart": {"CH2NH2*": "C to 1 Al; N to 1 Al", "CHNH2*": "C to 2 Al; N to 1 Al", "H*": "H to 1 Al"}, "along_the_path": {"before": {"eV_against_the_top_on_the_structures_mesh": -1.54, "parting_C1–H2_Å": 1.1, "bonded": "C to 1 Al; N to 1 Al"}, "top": {"eV_against_the_top_on_the_structures_mesh": 0.0, "parting_C1–H2_Å": 1.8, "bonded": "C to 1 Al; H to 1 Al"}, "after": {"eV_against_the_top_on_the_structures_mesh": -0.13, "parting_C1–H2_Å": 2.75, "bonded": "C to 1 Al; H to 1 Al"}}, "at_the_top": {"bonds_to_the_slab_Å": {"C1–Al(s)": [2.03], "H2–Al(s)": [1.68]}, "own_bonds_Å": {"C1–H3": 1.1, "C1–N4": 1.33, "N4–H5": 1.02, "N4–H6": 1.02}, "bader_charge_e": -0.88, "bader_charges_e": {"C1": 0.01, "H2": -0.57, "H3": 0.04, "N4": -1.14, "H5": 0.39, "H6": 0.38}, "work_function_eV": {"clean": 4.22, "with_it": 3.43}, "largest_move_of_a_slab_atom_Å": 0.12, "wavenumbers_cm-1": "527i 83 108 241 277 435 490 586 663 962 1054 1293 1342 1522 1600 3006 3308 3471", "structure_Å": "C1 0.00 0.00 2.03; H2 -1.05 -1.41 1.66; H3 0.65 -0.77 2.47; N4 -0.61 0.76 2.93; H5 -0.69 0.49 3.91; H6 -1.21 1.54 2.62; Al(s) 0.23 0.51 0.07; Al(s) -1.36 -1.86 0.07"}}, "run_times": ["a search for a fragment's poses with the learned potential PET-MAD (90 atoms): 167 s on 16 vCPUs (AMD EPYC).", "a search for a step's saddles with the learned potential PET-MAD (90 atoms): 623 s on 16 vCPUs (AMD EPYC).", "rev-vdW-DF2 search for a saddle and its ends in our DFT code, with the learned potential PET-MAD choosing the steps (90 atoms): 2,360 s on 16 vCPUs (Intel Xeon).", "rev-vdW-DF2 relaxation of a slab in our DFT code (84 atoms): 53 s on 16 vCPUs (Intel Xeon).", "rev-vdW-DF2 single point on a slab in our DFT code, with a search for lower electronic states, 3 runs (84 to 90 atoms): 25 to 516 s each on 16 vCPUs (AMD EPYC, Intel Xeon).", "r²SCAN+rVV10 single point on a slab in our DFT code, with a search for lower electronic states, 2 runs (84 to 90 atoms): 214 to 231 s each on 16 vCPUs (Intel Xeon).", "optB88-vdW single point on a slab in our DFT code, with a search for lower electronic states, 2 runs (84 to 90 atoms): 37 to 86 s each on 16 vCPUs (AMD EPYC, Intel Xeon).", "RPBE single point on a slab in our DFT code, with a search for lower electronic states, 2 runs (84 to 90 atoms): 43 to 58 s each on 16 vCPUs (AMD EPYC, Intel Xeon).", "searches for saddles and their ends with a learned potential, and not DFT (90 atoms): 19 s on one shared H100.", "rev-vdW-DF2 force constants of an adsorbate by finite differences in our DFT code (90 atoms): 707 s on 16 vCPUs (Intel Xeon)."]}